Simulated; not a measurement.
{"formula": "C13H12N2O5", "space_group": "P-1", "property": "refractive index and optical absorption", "method": {"name": "r²SCAN+rVV10 by independent particles, moved to HSE06's gap, without excitons, local fields, phonons or spin–orbit coupling", "program": "dft", "known_error": "In our tests on three crystals of molecules or rare-gas atoms the refractive index was 6 to 9% too high, partly because their relaxed cells are denser than the measured ones."}, "notes": ["Local fields, which are strong in a molecule or a molecular ion, would lower the index most along its bonds, and can halve the birefringence, though they hardly changed a carbonate's.", "The onsets rest on HSE06's gap, which is too narrow in such crystals, and leave out excitons, which lower a real edge and so take back much of that error, or reverse it. In our two tests, that gap lay 0.3 and 0.4 eV above the measured edge of absorption.", "Coordinates of k are in the reciprocal axes of the conventional cell."], "caution": "The crystal's structure or ground state is in some doubt; see the notes after the results.", "structure": {"cell": {"a": 8.349, "b": 8.629, "c": 9.584, "alpha": 69.33, "beta": 80.78, "gamma": 63.74}, "sites": [["C", "2i", 0.0026, 0.0055, 0.2391], ["C", "2i", 0.021, 0.1162, 0.2993], ["C", "2i", 0.0217, 0.7855, 0.1476], ["C", "2i", 0.0949, 0.6313, 0.1041], ["C", "2i", 0.1261, 0.8422, 0.2037], ["C", "2i", 0.1819, 0.9581, 0.8034], ["C", "2i", 0.1871, 0.1104, 0.3411], ["C", "2i", 0.2425, 0.3844, 0.5224], ["C", "2i", 0.2794, 0.5299, 0.1171], ["C", "2i", 0.3007, 0.1117, 0.9077], ["C", "2i", 0.3101, 0.7374, 0.2163], ["C", "2i", 0.3088, 0.219, 0.4734], ["C", "2i", 0.3852, 0.5818, 0.1729], ["H", "2i", 0.0116, 0.5909, 0.062], ["H", "2i", 0.1495, 0.3789, 0.6159], ["H", "2i", 0.176, 0.5087, 0.4314], ["H", "2i", 0.285, 0.094, 0.027], ["H", "2i", 0.3017, 0.2448, 0.8471], ["H", "2i", 0.3423, 0.4079, 0.0841], ["H", "2i", 0.3562, 0.3929, 0.5564], ["H", "2i", 0.3748, 0.0923, 0.5629], ["H", "2i", 0.3924, 0.777, 0.26], ["H", "2i", 0.3999, 0.2247, 0.3784], ["H", "2i", 0.4254, 0.0054, 0.8871], ["H", "2i", 0.5274, 0.4988, 0.1837], ["O", "2i", 0.1533, 0.2114, 0.4286], ["O", "2i", 0.1725, 0.5808, 0.7717], ["O", "2i", 0.2256, 0.7559, 0.5612], ["O", "2i", 0.3234, 0.8322, 0.7946], ["O", "2i", 0.3338, 0.0262, 0.2972], ["N", "2i", 0.1412, 0.7287, 0.6759], ["N", "2i", 0.158, 0.0961, 0.8544]], "relaxed_in": "r²SCAN+rVV10", "starting_structure": "a measured one from the Crystallography Open Database"}, "values": {"refractive_index_at_long_wavelengths": 1.85, "electronic_permittivity": 3.42, "refractive_index_at_589_nm": 2.02, "refractive_index_at_589_nm_by_polarisation": {"at 49° from c": 1.67, "at 29° from a": 1.99, "at 27° from b": 2.35}, "birefringence_at_long_wavelengths": 0.446, "birefringence_at_589_nm": 0.68, "abbe_number": null, "onset_of_direct_absorption_at_1_per_μm_eV": 2.26, "onset_above_band_gap_eV": 0.0, "onset_of_direct_absorption_at_10_per_μm_eV": 2.35, "direct_absorption_at_589_nm_per_μm": 0, "efficiency_of_an_ideal_solar_cell_0.5_μm_thick_by_direct_absorption_percent": 12.1}, "ground_state": {"method": "r²SCAN+rVV10", "program": "dft", "energy_above_hull_meV_per_atom": 333, "magnetic_order": "none"}, "notes_on_the_results": {"notes": ["Every transition is moved up by 0.69 eV, which makes the least direct gap 2.26 eV, as in HSE06. That is also its band gap.", "The transition across r²SCAN+rVV10's least direct gap, at the zone-boundary point k = (0.5, 0, 0.5), is weak: its Kane energy 2|p|²/m is 0.15 eV, as a mean over polarisations. The first transition at that point whose mean Kane energy is 1 eV or more lies 2.73 eV higher. But absorption is strong just above that gap, so the transition across the least direct gap doesn't describe the edge.", "Some polarisation reaches 1 per μm at 2.26 eV, and each has done so by 3.70 eV. But they don't all reach it at once until 3.86 eV.", "Up to 9 eV, the mean ε₂, smoothed by 0.1 eV, has 6 peaks, of which the lowest in energy and the most prominent are 1.1 at 2.4 eV, 5.1 at 3.5 eV, 3.6 at 5.2 eV and 4.8 at 5.8 eV.", "The mean index doesn't rise from 656 nm to 486, where it is 1.96 and 1.83, so it has no Abbe number.", "Sunlight (AM1.5G) offers 9.6 mA/cm² above the band gap of 2.26 eV, of which a film 500 nm thick on a mirror, with no reflection at its front, absorbs 6.7. With only the radiative loss of a perfect absorber with that gap, a film's efficiency would be 12.1%.", "The remaining notes are on the crystal's structure and ground state.", "Its volume ends 8% smaller than in the measured structure from which it began. The calculation leaves out thermal and zero-point expansion.", "In our tests on crystals of molecules, so narrow a gap in r²SCAN+rVV10 was typically 25 to 40% narrower than HSE06's, which may itself be too narrow."]}, "run_times": {"this_property": ["HSE06 single point with band energies (64 atoms, 18 k-points, bands at 6 k-points): 38 s on 32 vCPUs (Intel Xeon).", "r²SCAN+rVV10 single point with independent-particle optics (64 atoms, 32 k-points, 250 bands, k·p interpolation between the k-points): 66 s on 16 vCPUs (Intel Xeon).", "r²SCAN+rVV10 single point with independent-particle optics (64 atoms, 32 k-points, 1 k-point for the optics, 81 empty bands): 55 s on 16 vCPUs (Intel Xeon).", "Together these used 53 vCPU-minutes."]}}